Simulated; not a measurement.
{"formula": "NiAuS2", "space_group": "R-3m", "property": "magnetocrystalline anisotropy and orbital moments", "method": {"name": "r²SCAN with spin–orbit coupling, in the projected form, by second variation, summed by tetrahedra", "program": "dft", "known_error": "On 20 ferromagnetic metals in our tests, given their measured structures and orders, it had the measured easy direction for 16 and the anisotropy constant within a factor of two for 10, but another order can reverse its sign. r²SCAN has no unique form for spins that can tilt. On 60 random magnets with small cells, in the DFT code but with smearing, older PAW data and coarser k-meshes, the spin–orbit part in its multicollinear form, which we trust less, differed from the projected form's by a median of 21%, and had the other sign for 6. In the projected form, second variation came within 10% of self-consistent runs for 56 of the 58 of those that had both."}, "notes": ["With so heavy an element, second variation can be a third off a self-consistent result.", "The anisotropy is for 0 K, and includes the dipolar energy. We haven't tested the orbital moments against measurements.", "The remaining notes are on the crystal's structure and ground state.", "Without a U, r²SCAN can turn an insulating sulfide or selenide with moments into a metal, as r²SCAN did GaV₄S₈ in our tests, though most such metals had no gap in HSE06 either.", "r²SCAN can give a metal moments that are too large, or that the real one lacks, and can choose the wrong order."], "caution": "The crystal's structure or ground state is in some doubt; see the notes after the results.", "structure": {"cell": {"a": 3.41, "c": 20.977}, "sites": [["Ni", "3a", 0, 0, 0], ["Au", "3b", 0, 0, 0.5], ["S", "6c", 0, 0, 0.3904]], "relaxed_in": "r²SCAN", "starting_structure": "a calculated one from the Alexandria database"}, "values": {"anisotropy_constant_MJ_per_m3": -0.55, "anisotropy_energy_meV_per_magnetic_atom": -0.24, "easy_plane_at_right_angles_to": "c", "direction_is_clear_of_the_k_point_error": true, "orbital_moments_μB": {"spins along c": {"Ni": 0.043, "S": -0.006}, "spins along a": {"Ni": 0.041, "S": 0.002}}}, "ground_state": {"method": "r²SCAN", "program": "dft", "energy_above_hull_meV_per_atom": 0, "magnetic_order": "antiferromagnetic"}, "notes_on_the_results": {"notes": ["In the calculated order, spins are parallel out to 6.82 Å, and opposed in all of the Ni–Ni pairs at 7.26 Å and in all at 8.02 Å. The real crystal's pattern can be another.", "Spin–orbit coupling is added to the collinear state by second variation. In r²SCAN the spin moments within atomic spheres are Ni ±0.82 μB.", "The spins lie in the plane at right angles to c. Along c they cost 0.241 meV per magnetic atom more, so K = −0.55 MJ/m³.", "In meV per magnetic atom, the energy along a less that along c is made of −0.230 from spin–orbit coupling in second variation with smearing, −0.003 from removing the smearing and −0.008 from the dipolar fields between the atoms (without a sample's shape). Half the change in each element's spin–orbit energy is Ni −0.127, Au −0.237, S +0.111. That splits what two elements cause together equally between them, and would add up to the first part if second order were exact.", "Orbital moments are means over a site's atoms, projected on orthogonalised (Löwdin) atomic orbitals, in second variation, and positive where parallel to the atom's spin.", "The dipolar part is summed over the spin density of the run without spin–orbit coupling. It leaves out each atom's field on itself, taking an atom to be all the points that lie nearest to it.", "In its projected form, r²SCAN sees the spin density only along the direction that is being tested, so a tilt of the spins away from that direction has no exchange field.", "The finest k-mesh has 2,312 points. The directions' energies are summed on it by tetrahedra, which have no smearing but converge more slowly with the k-mesh. The density, the spin and orbital moments and the elements' shares have a Gaussian smearing of 0.1 eV. The PAW data and the cutoff, of 528 eV, are the defaults of the DFT code.", "The remaining notes are on the crystal's structure and ground state.", "The Ni ions lie on a symmetry axis and, by a rough count from the net moment, may have their d level partly filled, and no run started from a Jahn–Teller distortion that alternates from ion to ion. So r²SCAN could have missed a gap that needs such a distortion, or an order of the orbitals or charges."]}, "run_times": {"this_property": ["r²SCAN single point (8 atoms, 289 k-points, spin-polarised): 24 s on 4 vCPUs (Intel Xeon).", "NumPy and SciPy, dipolar sum over the spin density: 5 s on 4 vCPUs (Intel Xeon).", "r²SCAN single point with force-theorem magnetic anisotropy, continued from the converged state, 2 runs (8 atoms, 289 k-points, spin-polarised): 70 s and 3.7 min (2,312-point k-mesh for the non-self-consistent bands) on 4 vCPUs (Intel Xeon).", "Together these used 21 vCPU-minutes."]}}